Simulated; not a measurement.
{"formula": "Ce2PdSi3", "space_group": "P6/mmm", "property": "plasma frequency and Fermi velocity", "method": {"name": "r²SCAN", "program": "The DFT code and BoltzTraP2 26.3.1", "known_error": "In our tests on 28 metals, its plasma frequencies missed the measured ones by 13% in the median and were mostly too high, most of all in the magnets Fe and FeSn, at 1.7 and 2.6 times the measured."}, "notes": ["BoltzTraP2 interpolated the bands from 624 irreducible k-points. The sums over the Fermi surface are at 300 K, without spin–orbit coupling. The plasma frequency is Drude's, unscreened. All electrons are taken to have one mean free path λ, which isn't calculated. Correlations that make electrons heavier are left out.", "These are the figures of the magnetic order that is given, and can change much with that order.", "Where Ce's 4f states lie at the Fermi level, their correlation can make the real velocity and plasma frequency far lower.", "The remaining notes are on the crystal's structure and ground state.", "r²SCAN leaves the 4f electron of trivalent Ce at the Fermi level, which can make an insulator a metal. A partly filled 4f shell has several states in r²SCAN, and a calculation can end in one that is up to 0.1 eV per atom above the lowest.", "r²SCAN can give a metal moments that are too large, or that the real one lacks, and can choose the wrong order."], "caution": "The crystal's structure or ground state is in some doubt; see the notes after the results.", "structure": {"cell": {"a": 8.249, "c": 4.281}, "sites": [["Ce", "1a", 0, 0, 0], ["Ce", "3f", 0.5, 0, 0], ["Pd", "2d", "1/3", "2/3", 0.5], ["Si", "6m", 0.1647, 0.3294, 0.5]], "relaxed_in": "r²SCAN", "starting_structure": "a calculated one, made by putting other elements into a structure from the Materials Project or the Crystallography Open Database and relaxing it with the learned potential PET-OMat"}, "values": {"plasma_frequency_eV": 1.78, "rms_fermi_velocity_1e5_m_per_s": 2.12, "resistivity_times_mean_free_path_1e-16_ohm_m2": 39.7, "lowest_plasma_frequency_eV": 1.59, "highest_plasma_frequency_eV": 1.87, "resistivity_times_mean_free_path_along_best_axis_1e-16_ohm_m2": 36.7, "resistivity_times_mean_free_path_along_worst_axis_1e-16_ohm_m2": 47.6}, "ground_state": {"method": "r²SCAN", "program": "dft", "energy_above_hull_meV_per_atom": 0, "magnetic_order": "antiferromagnetic"}, "notes_on_the_results": {"notes": ["The plasma frequency is 1.87 eV in the ab plane and 1.59 along c, with a root mean square of 1.78. On their own k-mesh, these sums have 0.57 states per eV and atom at the Fermi level.", "The resistivity times λ is 36.7 × 10⁻¹⁶ Ω m² in the ab plane and 47.6 along c, with a harmonic mean of 39.7.", "The remaining notes are on the crystal's structure and ground state.", "Learned potentials relaxed some other structures of this formula and put them higher, and DFT didn't calculate them, so one may still be lower."]}, "run_times": {"this_property": ["r²SCAN single point with band energies, 10 runs (24 atoms, 6×6×6 k-mesh, spin-polarised): from 1.9 min (bands at 28 k-points) to 11 min (bands at 320 k-points) on 16 vCPUs (Intel Xeon), summing to 58 min.", "BoltzTraP2, band interpolation and Boltzmann transport, 5 runs (24 atoms): from 5 s (26 bands, 50 irreducible k-points) to 11 s (30 bands, 624 irreducible k-points) on 4 vCPUs (AMD EPYC), summing to 35 s.", "Together these used 16 vCPU-hours."]}}